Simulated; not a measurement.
{"formula": "In8Ga2Sn", "space_group": "C2/m", "property": "relaxed structure and formation energy", "method": {"name": "r²SCAN", "program": "dft", "known_error": "On alloys and other crystals with few anions or none in our tests, it missed measured formation enthalpies by 0.05 eV per atom and volumes by 1.5% on average. Its competing phases and elements may have used any of our builds. Put on one zero, their energies agreed within 0.13 meV per atom in nine of ten, but about one magnetic run in fifty ended in another state."}, "notes": ["The hull is built from a list of measured and predicted phases of these elements, in the same method. Most of those were relaxed by a learned potential and then loosely by DFT, which in a few left the potential's cell as it was.", "The states at the Fermi level are averaged over about 0.1 eV.", "A label such as In1 counts that element's sites, in the structure's order.", "The formation energy is relative to tetragonal In, α-Ga and grey Sn.", "Our list of phases has no other structure of this formula, so none was compared.", "r²SCAN puts grey tin, the reference for Sn, about 0.1 eV per atom too far below white tin, the metal (against the real difference in Mehl et al., arXiv:2010.07168). So a metal's formation energy can be about 0.1 eV too high for each Sn atom, as our fit to measured intermetallics also finds, with a wide scatter. That changes its energy above the hull only where elemental Sn is a competing phase."], "structure": {"cell": {"a": 16.238, "b": 6.311, "c": 5.678, "beta": 106.45}, "sites": [["In", "4i", 0.2012, 0, 0.0214], ["In", "4i", 0.4029, 0, 1.0005], ["In", "8j", 0.0953, 0.2492, 0.5124], ["Ga", "4i", 0.2546, 0, 0.5503], ["Sn", "2a", 0, 0, 0]], "relaxed_in": "r²SCAN", "before_relaxation": {"source": "a calculated one from the Alexandria database", "space_group": "C2/m", "cell": {"a": 16.405, "b": 6.342, "c": 5.654, "beta": 101.73}, "sites": [["In", "4i", 0.202, 0, 0.0549], ["In", "4i", 0.4032, 0, 0.99], ["In", "8j", 0.0957, 0.246, 0.5233], ["Ga", "4i", 0.256, 0, 0.5801], ["Sn", "2a", 0, 0, 0]]}}, "values": {"formation_energy_eV_per_atom": 0.069, "energy_above_hull_meV_per_atom": 83, "cohesive_energy_eV_per_atom": 2.49, "band_gap_eV": 0.0, "states_at_fermi_level_per_eV_per_atom": 0.44, "unenhanced_sommerfeld_coefficient_mJ_per_K2_per_mol_of_atoms": 1.04, "density_g_per_cm3": 7.0, "volume_Å3_per_atom": 25.37, "magnetic_order": "none", "formation_energy_with_spin_orbit_eV_per_atom": 0.069, "band_gap_with_spin_orbit_eV": 0.0, "states_at_fermi_level_with_spin_orbit_per_eV_per_atom": 0.44, "dimensions_of_bonding": 3, "is_polar": false, "nearest_neighbours_Å": {"In–Ga": 2.88, "In–Sn": 3.23}, "neighbours": {"In1": "2 Ga at 2.88 and 3.04 Å, 1 Sn at 3.23 Å and 7 In (3 at 3.31 and 4 at 3.57 Å)", "In2": "1 Ga at 2.97 Å, 8 In at 3.15 to 3.57 Å and 2 Sn at 3.53 Å", "In3": "2 Ga at 2.98 and 3.01 Å, 6 In at 3.06 to 3.32 Å and 1 Sn at 3.28 Å", "Ga": "7 In at 2.88 to 3.04 Å and 2 Ga at 3.20 Å", "Sn": "10 In (2 at 3.23, 4 at 3.28 and 4 at 3.53 Å)"}, "lowest_mixture_of_other_formulas": [{"formula": "In", "space_group": "Cmce", "share_of_atoms": 0.727, "formation_energy_eV_per_atom": -0.019, "lies_below_the_elements_reference": true, "structure_is_by_analogy": true}, {"formula": "Ga", "share_of_atoms": 0.182}, {"formula": "Sn", "share_of_atoms": 0.091}], "energy_above_that_mixture_meV_per_atom": 83}, "notes_on_the_results": {"notes": ["DFT reaches this structure both by itself and after a learned potential has taken the relaxation's first steps. No distortion of lower symmetry was looked for, except any that an order of spins or orbitals brings, so the crystal may be unstable against one.", "The values with spin–orbit coupling rest on a further run, with no atom moved. All the others leave it out. The coupling's change in the states at the Fermi level is only rough, above all near a band's edge, since its tetrahedra aren't corrected for the bands' curvature.", "No moments survive from a start with parallel spins."]}, "run_times": {"relaxation_and_ground_state": ["The learned potential PET-MAD, first guess at the structure, which DFT may not use (11 atoms): 12 s on 4 vCPUs (AMD EPYC).", "r²SCAN single point, 3 runs (11 atoms): from 12 s (32 k-points, spin-polarised) to 14 s (120 k-points, light settings) on 4 vCPUs (AMD EPYC), summing to 39 s.", "r²SCAN single point, 2 runs (11 atoms): 8 s (120 k-points, spin-polarised, light settings) and 12 s (336 k-points) on 16 vCPUs (AMD EPYC).", "r²SCAN relaxation, 4 runs (11 atoms): from 8 s (60 k-points, 5 steps) to 34 s (336 k-points, 8 steps) on 16 vCPUs (AMD EPYC), summing to 80 s.", "r²SCAN single point with band energies (11 atoms, 189 k-points, bands at 214 k-points): 16 s on 16 vCPUs (AMD EPYC).", "r²SCAN single point with density of states (11 atoms, 75 k-points, 600-point k-mesh for the density of states): 9 s on 16 vCPUs (AMD EPYC).", "r²SCAN+SOC single point with density of states (11 atoms, 75 k-points, 600-point k-mesh for the density of states): 40 s on 16 vCPUs (AMD EPYC).", "Together these used 47 vCPU-minutes."]}}